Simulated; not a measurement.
{"formula": "Fe2NbGa", "space_group": "P4/mmm", "property": "electric field gradients and quadrupole couplings", "method": {"name": "r²SCAN", "program": "dft", "known_error": "In our tests on 74 crystals, none a known magnet or with a U, 83 quadrupole couplings lay typically 10% from the measured ones, but small ones can be far off, and in four salts with nearly degenerate d orbitals Fe's Mössbauer splittings were mostly 1.6 to 3 times too large."}, "notes": ["The gradients are for atoms at rest. Vzz is the tensor's principal value of largest size. A coupling is the size of eQVzz/h, for the isotope's tabulated quadrupole moment Q (Stone, IAEA, INDC(NDS)-0833, 2021).", "The gradients are those of the magnetic state, whose order, uneven filling of the orbitals or slight distortion can give a site a gradient or an asymmetry that the structure's symmetry forbids. Where it makes a site's atoms differ, the largest is given. An NQR line leaves out the hyperfine field of that order, which would split it.", "The remaining notes are on the crystal's structure and ground state.", "r²SCAN puts the magnetic metals Cr, Fe and Co too low in energy beside many of their compounds, so one that has been made can seem unstable, most of all where that element is among its competing phases.", "r²SCAN can give a metal moments that are too large, or that the real one lacks, and can choose the wrong order."], "caution": "Some of these results are doubtful; see the notes after them.", "structure": {"cell": {"a": 4.15, "c": 3.168}, "sites": [["Fe", "2e", 0, 0.5, 0.5], ["Nb", "1a", 0, 0, 0], ["Ga", "1c", 0.5, 0.5, 0]], "relaxed_in": "r²SCAN", "starting_structure": "a calculated one from the Open Quantum Materials Database"}, "values": {"sites": {"Fe": {"Vzz_1e21_V_per_m2": -1.64, "asymmetry": 0.84}, "Nb": {"Vzz_1e21_V_per_m2": 0.58, "asymmetry": 0.0, "isotope": "93Nb", "quadrupole_coupling_size_MHz": 4.49, "highest_NQR_line_MHz": 0.748}, "Ga": {"Vzz_1e21_V_per_m2": 6.68, "asymmetry": 0.0, "Vzz_axis": "along c", "isotope": "69Ga", "quadrupole_coupling_size_MHz": 27.6, "highest_NQR_line_MHz": 13.8}}}, "ground_state": {"method": "r²SCAN", "program": "dft", "energy_above_hull_meV_per_atom": 131, "magnetic_order": "antiferromagnetic"}, "notes_on_the_results": {"notes": ["By Löwdin's projections, Ga's p orbital along the axis of Vzz holds 0.78 electrons, and the two across it 0.99 each on average. These counts move charge from anions to cations, so they compare only between sites with like neighbours, and to about 0.03 electron. In our tests such counts followed large changes of a gradient, but not always those of about 10%.", "At Fe and Nb, a coarser mesh of k-points may change the gradient by up to a quarter, or by 0.04 × 10²¹ V/m² where it is small.", "Where the asymmetry is near 1, Vzz's sign and axis say little.", "The remaining notes are on the crystal's structure and ground state.", "Another structure of this formula, one from the Materials Project in space group Fm-3m, lies 40 meV per atom below the crystal."]}, "run_times": {"this_property": ["r²SCAN single point with electric field gradients, 2 runs (8 atoms, spin-polarised): 13 s (1,690 k-points) and 21 s (3,528 k-points) on 16 vCPUs (AMD EPYC).", "r²SCAN single point (8 atoms, 810 k-points, spin-polarised): 65 s on 4 vCPUs (Intel Xeon).", "Together these used 13 vCPU-minutes."]}}